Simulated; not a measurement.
{"formula": "AgCd2AlTe4", "space_group": "I-42m", "property": "point defect", "of": {"defect": "Cd on Al's site"}, "method": {"name": "HSE06 supercell at one k-point, with the atoms held where r²SCAN+rVV10 left them after a search in PBEsol, and corrected for its size", "program": "VASP 6.6.1, with our DFT code for the band gap and the permittivities, and pydefect 0.10.1 for the correction", "known_error": "This sort of defect wasn't checked systematically, but donors' levels deeper than 0.1 eV were 0.3 eV from measured ones on average, and anion vacancies' 0.5 eV."}, "notes": ["Charges from +3 to −1 were calculated, in a supercell of 48 atoms whose images lie 11.9 Å apart. There, at one mean-value k-point, away from Γ, VASP relaxed twelve defect structures with PBEsol, and then, with r²SCAN+rVV10, the best at each charge that the defect held. A relaxation stops, often at its first step in the second functional, once it is predicted to gain under 4 meV more in the first or 8 meV in the second, and that gain is counted. One that runs out of steps may have up to 50 meV left. The size correction (after Kumagai and Oba) uses a static permittivity of 9.9 to 10.2 by axis.", "Only the nearest neighbours are listed, so longer bonds may be left out.", "The remaining notes are on the crystal's structure and ground state.", "r²SCAN+rVV10 puts Cu's and Ag's filled d levels too high, so such a compound's gap is typically 0.6 to 1.1 eV too narrow, and can close.", "With spin–orbit coupling a gap in r²SCAN+rVV10 is usually too narrow, so it needn't be nearer the real one than the gap without."], "caution": "Some of these results are doubtful; see the notes after them.", "values": {"host_band_gap_eV": 1.82, "stable_charges": [0, -1], "transition_levels": [{"charges": "0/-1", "above_valence_band_eV": null, "below_conduction_band_eV": null}]}, "structure": {"cell": {"a": 6.43, "c": 12.526}, "sites": [["Ag", "2a", 0, 0, 0], ["Cd", "4d", 0, 0.5, 0.25], ["Al", "2b", 0, 0, 0.5], ["Te", "8i", 0.2391, 0.2391, 0.3825]], "relaxed_in": "r²SCAN+rVV10", "starting_structure": "a calculated one, made by putting other elements into a structure from the Materials Project or the Crystallography Open Database and relaxing it with the learned potential PET-OMat"}, "ground_state": {"method": "r²SCAN+rVV10", "program": "our DFT code", "energy_above_hull_meV_per_atom": 1, "magnetic_order": "none"}, "notes_on_the_results": {"notes": ["VASP then ran HSE06 on three of the defect's structures and on the perfect cell, with the atoms held. Those are the states that were stable in r²SCAN or might become so, and the hybrid hasn't tested any other charge. The valence-band top is the perfect cell's highest level, moved by r²SCAN's step from its k-point to the true top, and the gap of 1.8 eV is HSE06's by our DFT code. These values leave out spin–orbit coupling, which narrows the ground state's gap by 0.20 eV.", "A carrier is widely spread in the hybrid. In so small a cell its exchange with itself and the size correction then make its level too deep, so that isn't settled. In our tests such acceptors came out 0.15 to 0.35 eV deeper than measured.", "As the Fermi level rises through the gap, the defect's charge goes from 0 to −1. (0/−1) isn't settled, and came out 0.22 eV above the valence-band top and 1.60 eV below the conduction-band bottom. No positive state was found to be stable in the gap (though the crossing (+1/0) lies only 0.09 eV inside the valence band).", "Counting from the valence-band top, the study from r²SCAN+rVV10's energies, in the same gap, has (0/−1) at 0.14 eV.", "At a charge of −1, it has 4 Te at 2.80 Å, where Al had 4 Te at 2.63 Å. At a charge of 0, with one unpaired electron and 45% of the atoms' spin on six Te, it has 4 Te at 2.78 to 2.82 Å, where Al had 4 Te at 2.63 Å.", "At a charge of 0 a carrier has a wide orbital, which in so small a cell gains up to 0.08 eV too much by exchange with itself, so it may be bound that much less."]}, "run_times": {"this_property": ["Our DFT code, r²SCAN single point, 2 runs (8 atoms): 5 s (32 k-points) and 8 s (147 k-points) on 4 vCPUs.", "Our DFT code, r²SCAN single point with band energies, 3 runs (8 atoms): from 6 s (32 k-points, bands at 3 k-points) to 9 s (75 k-points, bands at 4 k-points) on 4 vCPUs, summing to 24 s.", "Our DFT code, HSE06 single point with band energies (8 atoms, 75 k-points, bands at 1 k-point): 62 s on 16 vCPUs (AMD EPYC).", "Our DFT code, r²SCAN DFPT Γ-point phonons, permittivity and Born charges with their ground state (8 atoms, 5×5×5 k-mesh, further k-points of its own for the field's response): 63 s on 16 vCPUs (AMD EPYC).", "pydefect, finite-size charge corrections, 16 runs: 2 to 3 s each on 4 vCPUs, summing to 41 s.", "Its runs, timed or not, include those on the perfect crystal, and the semilocal search for the defect's structures."]}}